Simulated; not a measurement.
{"reaction": "SiCl2(NMe2)2 → SiCl2(NMe2) + NMe2", "what": "Loss of NMe2 from dichlorobis(dimethylamino)silane as a radical, in the gas", "ligands": {"NMe2": "dimethylamido"}, "about": "Each species is calculated as one uncharged molecule in vacuum, in its lowest form found, whatever its form in a real solid, liquid or vapour. Molecules are chosen to fill series, and some have never been made.", "series": ["Loss of NMe2 from MCl2(NMe2)2 as a radical, in the gas", "Loss of X from SiCl2X2 as a radical, in the gas", "Loss of NMe2 from Si(NMe2)2Z2 as a radical, in the gas", "Loss of NMe2 from Si(NMe2)ₙCl₄₋ₙ as a radical, in the gas"], "method": {"program": "The DFT code, in Gaussian basis sets, with all electrons and scalar relativity (X2C).", "structures": "Shapes, conformers and spins were searched with the learned potential OrbMol-v2. The lowest few of each spin were then relaxed in PBE0-D3(BJ), which also gave the harmonic vibrations. That used x2c-TZVPPall on C and H, and the energies' basis on other atoms.", "energies": "Single points on those structures, each with a search for lower electronic states, in x2c-TZVPPall (quadruple zeta from K on) with added diffuse functions, and with no counterpoise correction. Open shells are unrestricted, and so is a singlet where that lowers it. Each species has the spin that is lowest in ωB97M-V, which is the main method. ωB97M(2) is a double hybrid.", "CCSD(T)": "On restricted Hartree–Fock orbitals, in x2c-TZVPPall, plus MP2's change on going to x2c-QZVPPall with added diffuse functions. Hf to Hg instead have cc-pwCVTZ-PP and cc-pwCVQZ-PP, with core potentials. The valence is correlated, with any shells just under it, and the rest is frozen. It isn't extrapolated to a complete basis.", "thermal_terms": "An ideal gas at 1 bar, of rigid rotors with PBE0-D3(BJ)'s unscaled harmonic vibrations. The entropy of modes under about 100 cm⁻¹ is damped by Grimme's formula. Only one conformer counts, so entropies and free energies of floppy molecules are rough. All the methods share these terms, and the spin–orbit shift.", "charges_and_bond_orders": "Intrinsic charges and spin populations come from the DFT code's own form of intrinsic atomic orbitals, and bond orders are Wiberg–Mayer indices in similar orbitals.", "spin_orbit_coupling": "Only degenerate radicals' first-order lowering is counted, from their PBE0 orbitals, or for a free atom from the DFT code's built-in PBE atom."}, "check_against_measurements": "This reaction counts as unchecked, as the check had too few cases like it. On 36 measured main-group bond enthalpies (nearly all to H, halogens or alkyls, and none of them to Ga or In), ωB97M-V is off by a mean of 10 kJ/mol (3.1%), and passes the marks that were set beforehand.", "check_of_the_search": "Of 139 random reactions that were searched again, with 2.5 times the effort and other random starts, 0 of 263 species and 2 of 32 saddles came out over 4 kJ/mol lower. The largest fall in a barrier was 41 kJ/mol (13%). The reaction enthalpies moved by a mean of 0.1 kJ/mol (0.04%). That leaves out 1 whose repeat hadn't ended.", "products_less_reactants": {"enthalpy_at_298_K_kJ_per_mol": {"ωB97M-V": 414.8, "PBE0-D3(BJ)": 386.7, "r²SCAN-D4": 369.7, "ωB97M(2)": 418.4, "CCSD(T)": 414.9}, "agreement": "The 5 values agree on its sign. They span 49 kJ/mol, or 12% of ωB97M-V's.", "its_parts_kJ_per_mol": {"ωB97M-V electronic energy": 429.7, "spin–orbit shift": 0.0, "PBE0-D3(BJ) zero-point energy": -17.8, "heating to 298 K": 2.9}, "PBE0-D3(BJ)_entropy_at_298_K_J_per_mol_K": 202, "ωB97M-V_Gibbs_energy_at_1_bar_kJ_per_mol": {"298 K": 354, "500 K": 313, "700 K": 271}, "D3(BJ)_dispersion's_part_of_PBE0's_value_kJ_per_mol": 18.2}, "the_broken_bond_in_PBE0-D3(BJ)": {"ligand": "NMe2", "distances_Å": {"Si–N": 1.693}, "bond_order": 0.88, "relaxed_force_constant_N_per_m": 456, "ligand's_intrinsic_charge_e": -0.32, "ligand's_Bader_charge_e": -0.75, "electronic_energy_to_part_the_unrelaxed_fragments_kJ_per_mol": 411, "their_relaxation_afterwards_kJ_per_mol": {"the rest": -8, "the ligand": -2}}, "ceilings_on_the_rate": {"method": "A rough ceiling, as no path was searched: the equilibrium constant, times the rate at which the two products would rejoin if every collision of hard spheres 5 Å across did so, and at most kT/h. A barrier to rejoining, a change of spin or the need to line up makes the real rate lower, perhaps by powers of ten. It's the forward rate alone, in the high-pressure limit, so a small molecule at a reactor's pressure can be far slower, and a surface far faster. The rates aren't checked against measurements, and an error of 10 kJ/mol changes one 8-fold at 300 °C. The methods share their entropies, whose error can be tenfold too, and isn't in the spread.", "200 °C": {"log10_of_the_rate_per_s": {"ωB97M-V": -25.3, "PBE0-D3(BJ)": -22.2, "r²SCAN-D4": -20.3, "ωB97M(2)": -25.7, "CCSD(T)": -25.3}, "spread_across_methods_in_powers_of_ten": 5.4, "in_ωB97M-V": {"set_by": "the products' parting", "ΔH_kJ_per_mol": 414, "log10_of_the_prefactor_of_exp(−ΔH/RT)_per_s": 20.4}}, "300 °C": {"log10_of_the_rate_per_s": {"ωB97M-V": -17.3, "PBE0-D3(BJ)": -14.8, "r²SCAN-D4": -13.2, "ωB97M(2)": -17.7, "CCSD(T)": -17.3}, "spread_across_methods_in_powers_of_ten": 4.4, "in_ωB97M-V": {"set_by": "the products' parting", "ΔH_kJ_per_mol": 413, "log10_of_the_prefactor_of_exp(−ΔH/RT)_per_s": 20.3}}, "400 °C": {"log10_of_the_rate_per_s": {"ωB97M-V": -11.7, "PBE0-D3(BJ)": -9.6, "r²SCAN-D4": -8.2, "ωB97M(2)": -12.0, "CCSD(T)": -11.7}, "spread_across_methods_in_powers_of_ten": 3.8, "in_ωB97M-V": {"set_by": "the products' parting", "ΔH_kJ_per_mol": 412, "log10_of_the_prefactor_of_exp(−ΔH/RT)_per_s": 20.2}}}, "species": [{"species": "SiCl2(NMe2)2", "name": "dichlorobis(dimethylamino)silane", "formula": "C4H12Cl2N2Si", "spin": "singlet", "starts_relaxed": {"by the learned potential": 32, "by DFT, until clearly higher": 1}, "in_PBE0-D3(BJ)": {"bonds_to_the_centre": [{"ligand": "Cl", "count": 2, "distances_Å": {"Si–Cl": 2.062}, "bond_order": 0.83, "relaxed_force_constant_N_per_m": 255, "ligand's_intrinsic_charge_e": -0.34}, {"ligand": "NMe2", "count": 2, "distances_Å": {"Si–N": 1.693}, "bond_order": 0.88, "relaxed_force_constant_N_per_m": 456, "ligand's_intrinsic_charge_e": -0.32}], "angles_degrees": {"Cl–Si–Cl": [105], "Cl–Si–N": [107, 114], "N–Si–N": [110]}, "centre's_charge_e": {"intrinsic": 1.32, "Bader": 3.06}, "dipole_moment_D": 2.61, "highest_filled_level_eV": -6.85, "orbital_gap_eV": 6.56, "zero_point_energy_kJ_per_mol": 447.1, "entropy_at_298_K_J_per_mol_K": 466, "strongest_harmonic_infrared_bands_[cm⁻¹,km/mol]": [[578, 185], [1033, 311], [1339, 133], [3004, 306], [3050, 143]], "atoms_Å": "Si 0.000 0.000 0.000; Cl 1.172 0.250 -1.678; Cl -1.551 1.342 -0.212; C -1.932 -1.947 -0.477; N -0.682 -1.545 0.125; C 0.178 -2.666 0.443; H -2.561 -1.082 -0.678; H -2.477 -2.613 0.201; H -1.774 -2.486 -1.419; H -0.319 -3.334 1.155; H 1.108 -2.319 0.893; H 0.427 -3.251 -0.451; C 2.109 1.200 1.363; N 0.978 0.303 1.349; C 0.447 0.042 2.671; H 2.494 1.353 0.357; H 2.914 0.779 1.975; H 1.845 2.178 1.784; H 0.118 0.964 3.164; H 1.214 -0.422 3.302; H -0.403 -0.637 2.615"}}, {"species": "SiCl2(NMe2)", "name": "dichloro(dimethylamido)silicon", "formula": "C2H6Cl2NSi", "spin": "doublet", "⟨S²⟩_in_ωB97M-V": 0.753, "starts_relaxed": {"by the learned potential": 24, "by DFT, until clearly higher": 1}, "in_PBE0-D3(BJ)": {"bonds_to_the_centre": [{"ligand": "Cl", "count": 2, "distances_Å": {"Si–Cl": 2.069}, "bond_order": 0.92, "relaxed_force_constant_N_per_m": 239, "ligand's_intrinsic_charge_e": -0.31}, {"ligand": "NMe2", "count": 1, "distances_Å": {"Si–N": 1.709}, "bond_order": 0.99, "relaxed_force_constant_N_per_m": 408, "ligand's_intrinsic_charge_e": -0.25}], "angles_degrees": {"Cl–Si–Cl": [109], "Cl–Si–N": [108]}, "centre's_charge_e": {"intrinsic": 0.88, "Bader": 2.2}, "centre's_intrinsic_spin_population": 0.65, "dipole_moment_D": 2.95, "highest_filled_level_eV": -5.93, "orbital_gap_eV": 3.36, "zero_point_energy_kJ_per_mol": 226.5, "entropy_at_298_K_J_per_mol_K": 389, "strongest_harmonic_infrared_bands_[cm⁻¹,km/mol]": [[476, 56], [571, 160], [1020, 126], [1219, 56], [3013, 145]], "atoms_Å": "Si 0.000 0.000 0.000; Cl -0.898 1.839 -0.303; Cl -0.911 -0.944 1.600; C 2.440 1.276 -0.261; N 1.641 0.266 0.398; C 2.432 -0.719 1.103; H 3.136 0.833 -0.982; H 1.807 1.991 -0.784; H 3.027 1.825 0.483; H 3.128 -1.233 0.430; H 1.793 -1.463 1.576; H 3.018 -0.229 1.887"}}, {"species": "NMe2", "name": "dimethylaminyl radical", "formula": "C2H6N", "smiles": "C[N]C", "spin": "doublet", "⟨S²⟩_in_ωB97M-V": 0.754}], "run_times": ["search over shapes, conformers and spins, with the learned potential OrbMol-v2, 3 runs (9 to 21 atoms): 11 to 152 s each on 4 vCPUs (AMD EPYC).", "PBE0-D3(BJ) relaxations and vibrations, in the DFT code (21 atoms): 212 s on 8 vCPUs (AMD EPYC).", "single points in four functionals, with PBE0's charges and bond orders, in the DFT code (21 atoms): 167 s on 8 vCPUs (AMD EPYC).", "PBE0-D3(BJ) relaxations and vibrations, in the DFT code, 2 runs (9 to 12 atoms): 16 to 184 s each on 4 vCPUs (AMD EPYC).", "single points in four functionals, with PBE0's charges and bond orders, in the DFT code, 2 runs (9 to 12 atoms): 31 to 70 s each on 4 vCPUs (AMD EPYC).", "CCSD(T) in a triple-zeta basis, and MP2 in a quadruple-zeta one, in the DFT code (21 atoms): 358 s on 32 vCPUs (AMD EPYC).", "CCSD(T) in a triple-zeta basis, and MP2 in a quadruple-zeta one, in the DFT code (12 atoms): 282 s on 16 vCPUs (AMD EPYC).", "CCSD(T) in a triple-zeta basis, and MP2 in a quadruple-zeta one, in the DFT code (9 atoms): 28 s on 8 vCPUs (AMD EPYC).", "PBE0-D3(BJ) single points of the two unrelaxed fragments, in the DFT code (12 atoms): 11 s on 8 vCPUs (AMD EPYC)."]}